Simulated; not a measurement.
{"formula": "CsLuCdTe3", "space_group": "Cmcm", "property": "phonon spectrum", "method": {"name": "harmonic phonons by finite displacements in r²SCAN+rVV10", "program": "The DFT code for the forces and phonopy 4.13 for the interpolation, with our own scripts for the force constants and sums", "known_error": "In our tests of r²SCAN on insulators without moments, the highest optical frequency at Γ, without any longitudinal shift, was typically 1.3% from the measured one (91 crystals) and the entropy at 298 K 1.2% (62), with nine in ten within about 6 and 4%, but one soft polar mode was 30% too low."}, "notes": ["The force constants are from frozen waves at 6 distinct wavevectors, on a superlattice that is at least 8 Å across.", "The LO–TO splitting is from Born charges and ε∞ found by perturbation theory with r²SCAN.", "The optical frequencies at Γ are without the shift of the longitudinal modes.", "On a superlattice under 10 Å across the displacements may be off by 5% or more, since it has few of the long waves on which they rest.", "The sums over the modes are given whether or not the crystal survives to each temperature, and leave out anharmonicity and thermal expansion.", "An instability between the calculated wavevectors could be missed, as could a weak one to a uniform strain.", "The Debye temperature is that of a Debye spectrum with the same mean frequency, and can lie far from the usual one, which rests on the sound waves.", "The dispersion's lines are in the reciprocal axes of the conventional cell, and run from Γ up to the wave that doubles the primitive cell. A point with * is interpolated, which is least sure for the lowest branches, and can make a real mode imaginary. At ζ = 0 the longitudinal modes have their shift for that direction. On a superlattice under 10 Å across, a low mode with * can be off by half or more, as one was in our test of HfVGe.", "Wavevectors q are in the reciprocal axes of the conventional cell. After ≡ comes the shortest equivalent one.", "The values leave out spin–orbit coupling.", "The remaining notes are on the crystal's structure and ground state.", "The gap in r²SCAN+rVV10 is typically 20 to 30% too narrow, by our tests.", "With spin–orbit coupling a gap in r²SCAN+rVV10 is usually too narrow, so it needn't be nearer the real one than the gap without."], "structure": {"cell": {"a": 4.438, "b": 16.738, "c": 11.662}, "sites": [["Cs", "4c", 0, 0.2507, 0.25], ["Lu", "4a", 0, 0, 0], ["Cd", "4c", 0, 0.5422, 0.25], ["Te", "4c", 0, 0.9365, 0.25], ["Te", "8f", 0, 0.3771, 0.5419]], "relaxed_in": "r²SCAN+rVV10", "starting_structure": "a measured one from the Crystallography Open Database"}, "values": {"has_imaginary_modes": false, "highest_frequency_cm-1": 178, "optical_frequencies_at_gamma_cm-1": [32, 38, 39, 40, 48, 49, 54, 55, 55, 56, 60, 64, 67, 70, 84, 86, 87, 96, 96, 97, 101, 110, 120, 120, 125, 129, 131, 134, 135, 145, 164, 170, 172], "highest_longitudinal_frequency_at_gamma_cm-1": 178, "frequencies_at_zone_boundary_cm-1": {"q = (1, 0, 0) ≡ (0, 1, 0)": [18, 22, 28, 31, 38, 38, 42, 44, 45, 46, 51, 56, 57, 63, 67, 68, 69, 84, 85, 90, 97, 97, 97, 101, 110, 119, 122, 126, 130, 132, 134, 135, 145, 168, 171, 175], "q = (0, 0, 1/2)": [19, 19, 23, 23, 39, 39, 46, 46, 51, 51, 55, 55, 58, 58, 65, 65, 74, 74, 85, 85, 96, 96, 104, 104, 122, 122, 128, 128, 131, 131, 135, 135, 153, 153, 176, 176], "q = (1, 0, 1/2) ≡ (0, 1, 1/2)": [25, 25, 30, 30, 41, 41, 43, 43, 52, 52, 53, 53, 54, 54, 65, 65, 74, 74, 85, 85, 97, 97, 103, 103, 122, 122, 126, 126, 130, 130, 135, 135, 154, 154, 175, 175], "q = (1/2, 1/2, 0)": [35, 37, 40, 43, 46, 48, 53, 54, 56, 57, 59, 61, 63, 70, 73, 78, 78, 86, 87, 92, 93, 101, 109, 110, 110, 113, 118, 119, 131, 133, 140, 145, 148, 153, 166, 172], "q = (1/2, 1/2, 1/2)": [38, 38, 41, 41, 50, 50, 53, 53, 57, 57, 61, 61, 65, 65, 74, 74, 80, 80, 90, 90, 97, 97, 107, 107, 117, 117, 119, 119, 132, 132, 144, 144, 148, 148, 170, 170]}, "dispersion_cm-1": {"(ζ, 0, 0)": {"ζ = 0": [0, 0, 0, 32, 38, 39, 40, 48, 49, 54, 55, 55, 56, 60, 64, 67, 70, 84, 86, 87, 96, 97, 101, 110, 120, 120, 122, 125, 129, 131, 134, 145, 151, 164, 170, 172], "ζ = 1/2*": [38, 39, 39, 41, 43, 48, 52, 53, 56, 58, 60, 62, 63, 71, 72, 78, 79, 85, 87, 92, 93, 101, 109, 110, 110, 113, 118, 119, 131, 133, 140, 145, 148, 152, 166, 173], "ζ = 1": [18, 22, 28, 31, 38, 38, 42, 44, 45, 46, 51, 56, 57, 63, 67, 68, 69, 84, 85, 90, 97, 97, 97, 101, 110, 119, 122, 126, 130, 132, 134, 135, 145, 168, 171, 175]}, "(0, ζ, 0)": {"ζ = 0": [0, 0, 0, 32, 38, 39, 40, 48, 49, 54, 55, 55, 58, 60, 64, 67, 79, 84, 86, 87, 96, 96, 97, 101, 110, 120, 120, 126, 131, 132, 134, 135, 145, 170, 171, 172], "ζ = 1/2*": [12, 14, 20, 30, 38, 40, 41, 43, 47, 53, 53, 55, 56, 63, 66, 67, 74, 84, 86, 88, 97, 97, 97, 101, 110, 120, 121, 126, 131, 132, 134, 135, 145, 169, 171, 174], "ζ = 1": [18, 22, 28, 31, 38, 38, 42, 44, 45, 46, 51, 56, 57, 63, 67, 68, 69, 84, 85, 90, 97, 97, 97, 101, 110, 119, 122, 126, 130, 132, 134, 135, 145, 168, 171, 175]}, "(0, 0, ζ)": {"ζ = 0": [0, 0, 0, 32, 38, 39, 40, 48, 49, 54, 55, 55, 56, 60, 64, 70, 71, 84, 86, 87, 96, 96, 97, 110, 119, 120, 125, 129, 131, 134, 134, 135, 145, 164, 170, 178], "ζ = 1/4*": [9, 12, 23, 28, 32, 43, 43, 46, 48, 55, 55, 56, 56, 59, 64, 69, 72, 81, 84, 86, 96, 96, 100, 108, 121, 121, 126, 129, 130, 133, 134, 135, 147, 160, 173, 177], "ζ = 1/2": [19, 19, 23, 23, 39, 39, 46, 46, 51, 51, 55, 55, 58, 58, 65, 65, 74, 74, 85, 85, 96, 96, 104, 104, 122, 122, 128, 128, 131, 131, 135, 135, 153, 153, 176, 176]}}, "density_of_states": {"bin_width_cm-1": 10, "percent_of_modes": [0, 1, 3, 6, 11, 13, 9, 6, 6, 7, 6, 6, 8, 4, 7, 3, 2, 4]}, "mean_frequency_cm-1": 89, "mean_frequency_by_element_cm-1": {"Cs": 53, "Lu": 83, "Cd": 102, "Te": 99}, "debye_temperature_of_the_mean_frequency_K": 171, "widest_gap_cm-1": 0, "zero_point_energy_meV_per_atom": 16.6, "vibrational_free_energy_meV_per_atom": {"50 K": 15, "100 K": 5, "200 K": -28, "298 K": -74, "600 K": -258, "1000 K": -562}, "vibrational_entropy_J_per_K_mol_atoms": {"50 K": 10.8, "100 K": 23.7, "200 K": 39.6, "298 K": 49.3, "600 K": 66.5, "1000 K": 79.2}, "isochoric_heat_capacity_J_per_K_mol_atoms": {"50 K": 15.1, "100 K": 21.4, "200 K": 23.9, "298 K": 24.5, "600 K": 24.8, "1000 K": 24.9}, "isochoric_specific_heat_at_298_K_J_per_g_K": 0.183, "mean_on_site_force_constant_N_per_m": {"Cs": 24, "Lu": 84, "Cd": 87, "Te": 84}, "rms_displacement_along_one_axis_at_298_K_Å": {"Cs": 0.159, "Lu": 0.115, "Cd": 0.133, "Te": 0.117}, "rms_displacement_along_one_axis_at_0_K_Å": {"Cs": 0.051, "Lu": 0.038, "Cd": 0.045, "Te": 0.041}, "rms_displacement_by_axis_at_298_K_Å": {"Cs": {"a": 0.15, "b": 0.144, "c": 0.18}, "Lu": {"a": 0.104, "b": 0.132, "c": 0.107}, "Cd": {"a": 0.127, "b": 0.153, "c": 0.115}, "Te": {"a": 0.115, "b": 0.124, "c": 0.112}}}, "ground_state": {"method": "r²SCAN+rVV10", "program": "dft", "energy_above_hull_meV_per_atom": 0, "magnetic_order": "none"}, "notes_on_the_results": {"notes": ["The zone's boundary is listed only where a wave doubles the cell. The softest mode there has 51% of its kinetic energy on Te, 33% on Lu and 15% on Cd, and moves the atoms mostly along c.", "The spectrum has no gap wider than 6 cm⁻¹."]}, "run_times": {"this_property": ["r²SCAN+rVV10 single point (12 atoms, 80 k-points): 28 s on 4 vCPUs (AMD EPYC).", "r²SCAN+rVV10 single point, 55 runs: from 14 s (12 atoms, 80 k-points) to 49 s (24 atoms, 40 k-points) on 16 vCPUs (AMD EPYC), summing to 33 min.", "r²SCAN DFPT permittivity and Born charges with their ground state (12 atoms, 48 k-points, 216-point k-mesh for the density and further k-points of its own for the field's response): 5.1 min on 16 vCPUs (Intel Xeon).", "phonopy, phonon spectrum and thermal properties from given force constants (12 atoms): 2 s on 4 vCPUs (AMD EPYC).", "phonopy, phonon density of states from given force constants (12 atoms): 2 s on 4 vCPUs (AMD EPYC).", "phonopy, phonon dispersion from given force constants (12 atoms): 1 s on 4 vCPUs (AMD EPYC).", "Together these used 10 vCPU-hours."]}}